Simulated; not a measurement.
{"formula": "CdZnTe2", "space_group": "P-4m2", "property": "point defect", "of": {"defect": "Cd on Zn's site"}, "method": {"name": "DD-RSH-CAM supercell at one k-point, with the atoms held where r²SCAN+rVV10 left them after a search in PBEsol, and corrected for its size", "program": "VASP 6.6.1, with our DFT code for the band gap and the permittivities, and pydefect 0.10.1 for the correction", "known_error": "This sort of defect wasn't checked systematically, but donors' levels deeper than 0.1 eV were 0.4 eV from measured ones on average, and anion vacancies' 0.2 eV."}, "notes": ["Charges from +2 to −2 were calculated, in a supercell of 48 atoms whose images lie 11.8 Å apart. There, at one mean-value k-point, away from Γ, VASP relaxed twelve defect structures with PBEsol, and then, with r²SCAN+rVV10, the best at each charge that the defect held. A relaxation stops, often at its first step in the second functional, once it is predicted to gain under 4 meV more in the first or 8 meV in the second, and that gain is counted. One that runs out of steps may have up to 50 meV left. The size correction (after Kumagai and Oba) uses a static permittivity of 10.4 to 10.6 by axis.", "An electron that might trap itself beside it wasn't sought. Only the nearest neighbours are listed, so longer bonds may be left out.", "The remaining notes are on the crystal's structure and ground state.", "The gap in r²SCAN+rVV10 is typically 20 to 30% too narrow, by our tests.", "With spin–orbit coupling a gap in r²SCAN+rVV10 is usually too narrow, so it needn't be nearer the real one than the gap without."], "structure": {"cell": {"a": 4.436, "c": 6.346}, "sites": [["Cd", "1a", 0, 0, 0], ["Zn", "1c", 0.5, 0.5, 0.5], ["Te", "2g", 0, 0.5, 0.2705]], "relaxed_in": "r²SCAN+rVV10", "starting_structure": "an ordered model of a disordered alloy, made by putting other elements into a structure from the Materials Project or the Crystallography Open Database and relaxing it with the learned potential PET-OMat"}, "values": {"host_band_gap_eV": 2.25, "stable_charges": [0], "transition_levels": []}, "ground_state": {"method": "r²SCAN+rVV10", "program": "our DFT code", "energy_above_hull_meV_per_atom": 12, "magnetic_order": "none"}, "notes_on_the_results": {"notes": ["VASP then ran DD-RSH-CAM on one of the defect's structures and on the perfect cell, with the atoms held. Those are the states that were stable in r²SCAN or might become so, and the hybrid hasn't tested any other charge. The valence-band top is the perfect cell's highest level, moved by r²SCAN's step from its k-point to the true top, and the gap of 2.2 eV is DD-RSH-CAM's by our DFT code. These values leave out spin–orbit coupling, which narrows the ground state's gap by 0.27 eV. DD-RSH-CAM's share of exact exchange falls from 100% at short range to 13% at long range, which is the inverse of the crystal's electronic permittivity, and is half way between at 0.4 Å.", "The defect is neutral at every Fermi level, with no level found in the gap. No positive state was found to be stable in the gap. No negative state was found to be stable in the gap.", "Counting from the valence-band top, the study from r²SCAN+rVV10's energies, in HSE06's gap of 1.8 eV, has no level in the gap.", "At a charge of 0, it has 4 Te at 2.80 Å, where Zn had 4 Te at 2.65 Å.", "The remaining notes are on the crystal's structure and ground state.", "Another structure of this formula, one from the Materials Project in space group I-42d, lies 8 meV per atom below the crystal."]}, "run_times": {"this_property": ["Our DFT code, r²SCAN DFPT permittivity and Born charges with their ground state (4 atoms, 245 k-points, 700-point k-mesh for the density and further k-points of its own for the field's response): 1.7 min on 4 vCPUs (Intel Xeon Platinum 8375C).", "Our DFT code, RPA@r²SCAN dielectric matrix at one q-point with its ground state (4 atoms, 4 k-points, 1,121 empty bands, 150 eV screening cutoff): 6 s on 16 vCPUs (AMD EPYC).", "Our DFT code, DD-RSH-CAM single point (4 atoms, 108 k-points): 13 s on 16 vCPUs (AMD EPYC).", "Our DFT code, DD-RSH-CAM's screened stand-in single point with band energies (4 atoms, 108 k-points, bands at 2 k-points): 21 s on 16 vCPUs (AMD EPYC).", "Our DFT code, r²SCAN single point, 2 runs (4 atoms): 5 s (72 k-points) and 7 s (294 k-points) on 4 vCPUs (AMD EPYC).", "Our DFT code, r²SCAN single point with band energies, 3 runs (4 atoms): from 4 s (72 k-points, bands at 13 k-points) to 10 s (72 k-points, bands at 66 k-points) on 4 vCPUs (AMD EPYC), summing to 18 s.", "Our DFT code, HSE06 single point with band energies (4 atoms, 108 k-points, bands at 2 k-points): 22 s on 16 vCPUs (Intel Xeon).", "Our DFT code, r²SCAN DFPT Γ-point phonons, permittivity and Born charges with their ground state (4 atoms, 245 k-points, 700-point k-mesh for the density and further k-points of its own for the field's response): 1.8 min on 4 vCPUs (Intel Xeon Platinum 8375C).", "pydefect, finite-size charge corrections, 12 runs: 1 to 2 s each on 4 vCPUs, summing to 19 s.", "Its runs, timed or not, include those on the perfect crystal, and the semilocal search for the defect's structures."]}}